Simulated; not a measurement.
{"material": "GaN/In₀.₀₆₂₅Al₀.₆₈₇₅Ga₀.₂₅N on GaN(10−10)", "family": "junctions of wurtzite nitrides and oxides", "design": {"substrate": "GaN", "face": "10-10", "first": "GaN", "second": "In0.0625Al0.6875Ga0.25N"}, "method": "VASP, version 6.6.1. Each layer is strained to the substrate's lattice and relaxed in r²SCAN+rVV10, an alloy as one quasirandom cell of 32 atoms. Its band edges are HSE06's, plus the shift that spin–orbit coupling gives the valence edge at Γ in r²SCAN. An alloy's conduction edge is the centre of its lowest valley, by our own unfolding of the cell's states. A cubic alloy's valence edge comes from the centre of its cell's three top levels, which our own code splits again by the standard three-band formula, with the parent crystals' calculated splitting under that strain and the cell's own strength of spin–orbit coupling. A superlattice of the two, of 24 to 128 atoms and relaxed in r²SCAN, lines them up by the electrostatic potential at its inner atoms. Our own optimiser moves the atoms, and a step whose electrons don't converge is discarded and repeated with another algorithm.", "check_against_measurements": {"summary": "Against ten measured wurtzite junctions, all with GaN or ZnO as one side, changes in the barrier for holes were worse than predicting none. That comes from ScAlN on GaN, which missed a second-hand value (Jin et al., 2020, as quoted by Lonergan et al., 2026) by 0.79 eV. Our DFT code gives the same barrier within 0.01, and the cause is unchecked. Scandium was left out of these rules after that was seen. The other nine missed by 0.07 on average, where their measured barriers average only 0.11 and none is over 0.25, so they miss the bar too. Of four barriers for electrons, two came out at about half the measured value, and one at over twice it. Larger barriers are unchecked, and the gaps weren't scored.", "properties": {"barrier for electrons": {"bar": "missed, with only four measured junctions against the six needed, which were 0.18 eV off on barriers that average 0.33", "least_change_taken_as_resolved": "0.35 eV"}, "barrier for holes": {"bar": "missed, with an error in a change of 0.25 eV, or 0.09 without one junction with scandium, where predicting no change has 0.17 and the bar is half of that", "least_change_taken_as_resolved": "0.35 eV"}}, "failed": {"barrier for holes, counting one junction with scandium, which was then left out of the family": "an error in a change of 0.25 eV, against a bar of 0.09 and 0.17 for predicting no change"}}, "no_result": "The superlattice's relaxation did not settle.", "run_times": ["r²SCAN+rVV10 relaxation of a strained layer in VASP, 2 runs (4 to 32 atoms): 87 to 958 s each on 16 vCPUs (AMD EPYC, Intel Xeon).", "r²SCAN and HSE06 levels of a strained layer in VASP, 2 runs (4 to 32 atoms): 257 to 1,204 s each on 16 vCPUs (AMD EPYC).", "r²SCAN levels of a strained layer, without and with spin–orbit coupling, in VASP, 2 runs (4 to 32 atoms): 47 to 514 s each on 16 vCPUs (AMD EPYC, Intel Xeon).", "r²SCAN relaxation of the superlattice in VASP, 2 runs (128 atoms): 4,530 to 5,798 s each on 60 vCPUs (AMD EPYC)."]}